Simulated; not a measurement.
{"material": "amorphous Zn₇₄Hf₂₆ oxide", "family": "amorphous oxide semiconductors", "design": {"base": "Zn", "second": "Hf", "second_percent": 26, "third": null, "third_percent": 0, "fourth": null, "fourth_percent": 0}, "nominal_atomic_percent": {"Hf": 11.5, "O": 55.75, "Zn": 32.74}, "method": "One cell of this glass, which learned potentials quenched from the melt and DFT then relaxed. One cell's values scatter about the glass's. Springs kept the hot anions from pairing. So fast a quench leaves more disorder than a real glass has, and the composition may really crystallise or unmix. VASP then calculated the cells in r²SCAN+rVV10 at one k-point, without spin. A cell counts as relaxed if no force is over 0.15 eV/Å. A learned potential proposes how the ions follow a strain or a field, and directions in which it slides are pinned. That can leave one cell's modulus a fifth too high. The moduli are Voigt's averages, an upper bound. Neighbours are counted within 1.32 times the cation's usual distance to its three nearest anions, and their means are over the cations. The mean bond length averages each kind of bond's median. The formation energy is from the elements' crystals and molecules, whose runs had their own cutoff and k-meshes, with no correction. The electrons' responses are plain r²SCAN's. ε∞ is from our DFT code, by perturbation theory on a 3×3×3 mesh, with the cells as VASP had relaxed them. The ions' part of κ is VASP's, with Born charges from a finite field at one k-point. The spectrum is VASP's, of independent electrons on a 3×3×3 mesh, with the empty bands raised by HSE06's shift. Tauc's line is fitted where α is 30,000 to 200,000 per cm, and no gap is given where it ends well below the cells' lowest transitions. The index is at 633 nm, from our DFT code's ε∞, with that spectrum's dispersion.", "check_against_measurements": {"summary": "Against measurements on dense films and bulk glasses of oxides and oxynitrides, this method's mean error, and its root-mean-square error in a change, were: density 1% low and 5% (45 cases); Young's modulus 18% low and 21% (29 cases); index 1% high and 3% (34 cases); dielectric constant κ 3% low and 37% (76 cases); Tauc gap 13% low and 23% (31 cases, and 1 with no value). Over amorphous materials of all sorts, they were 1% high and 2% for 50 bond lengths, and 1% high and 13% for 53 coordination numbers. No formation energy or thermal conductivity was compared. Those cases had ε∞ from VASP's finite field at one k-point, so the index and κ with our DFT code's ε∞ haven't been compared with measurements.", "properties": {"density": {"bar": "met", "least_change_taken_as_resolved": "12%"}, "Young's modulus": {"bar": "missed, with an error in a change of 21% (23% among films), against a bar of 11% and 64% for predicting no change", "least_change_taken_as_resolved": "26%"}, "refractive index": {"bar": "missed, with an error in a change of 4.1% among films, against a bar of 3.5% and 19% for predicting no change", "least_change_taken_as_resolved": "7%"}, "dielectric constant κ": {"bar": "missed, with an error in a change of 37% (45% among films), against a bar of 15% and 90% for predicting no change", "least_change_taken_as_resolved": "57%"}, "mean bond length": {"bar": "missed, with an error in a change of 2.7% among films, against a bar of 2% and 22% for predicting no change", "least_change_taken_as_resolved": "4%"}, "mean coordination number": {"bar": "missed, with an error in a change of 13% (15% among films), against a bar of 10% and 69% for predicting no change", "least_change_taken_as_resolved": "17%"}}}, "atoms_in_the_cell": {"Hf": 11, "O": 54, "Zn": 32}, "density_g_per_cm3": 6.847, "youngs_modulus_gpa": 102.518, "mean_coordination": 4.628, "mean_bond_length_angstrom": 2.018, "formation_energy_ev_per_atom": -2.277, "static_dielectric_constant": 14.131, "refractive_index": 2.053, "bulk_modulus_gpa": 99.494, "shear_modulus_gpa": 38.591, "electronic_dielectric_constant": 4.071, "hse06_gap_between_levels_at_gamma_ev": 3.404, "failures": [], "structure_from_the_learned_potential": {"cubic_cell_side_angstrom": 10.599, "positions_angstrom": {"Hf": [[3.926, 3.238, 0.583], [7.573, 1.804, 0.846], [1.898, 5.758, 2.479], [6.824, 10.33, 8.624], [8.402, 2.377, 5.966], [7.242, 9.06, 0.991], [6.022, 0.129, 5.381], [9.759, 5.681, 4.501], [9.23, 9.821, 6.351], [9.722, 7.067, 1.561], [1.097, 1.123, 9.387]], "O": [[0.397, 7.079, 3.396], [3.72, 9.922, 1.112], [9.044, 9.048, 2.212], [10.472, 2.538, 10.005], [4.553, 10.293, 4.023], [7.986, 0.161, 10.273], [2.219, 2.112, 7.947], [6.973, 1.675, 4.475], [1.123, 7.17, 0.936], [5.49, 1.211, 8.757], [6.914, 3.497, 7.005], [5.981, 9.054, 9.963], [8.268, 6.57, 5.549], [4.56, 1.475, 6.042], [8.805, 3.833, 4.593], [4.445, 4.005, 9.373], [8.69, 7.924, 10.565], [7.636, 0.679, 6.921], [9.647, 5.344, 0.534], [6.516, 6.141, 0.019], [6.223, 6.424, 7.863], [3.351, 7.273, 2.52], [9.861, 2.87, 7.165], [8.92, 5.476, 8.302], [5.57, 4.312, 4.583], [1.701, 2.259, 5.008], [5.571, 9.618, 7.058], [2.215, 4.419, 1.031], [1.327, 10.013, 2.648], [4.768, 4.677, 1.696], [7.879, 3.488, 2.003], [8.453, 6.327, 2.905], [2.908, 5.052, 4.044], [0.097, 0.166, 7.689], [6.136, 7.995, 2.297], [0.675, 7.722, 8.5], [2.812, 10.016, 8.556], [1.387, 5.069, 8.965], [2.503, 1.766, 0.124], [0.343, 8.876, 5.816], [9.324, 1.366, 2.114], [0.466, 10.088, 10.426], [8.401, 8.965, 8.001], [0.293, 4.571, 3.063], [3.616, 4.552, 6.578], [3.632, 2.036, 2.693], [9.567, 0.847, 5.125], [0.532, 5.417, 5.924], [7.657, 3.173, 9.91], [6.886, 0.145, 2.082], [7.664, 9.417, 4.905], [3.775, 7.178, 10.112], [5.576, 2.061, 0.85], [5.312, 7.383, 4.943]], "Zn": [[7.571, 5.363, 6.852], [9.8, 3.106, 2.734], [7.782, 6.811, 9.191], [2.322, 8.627, 1.48], [7.027, 3.682, 3.64], [0.576, 4.263, 10.591], [9.245, 3.598, 8.841], [1.884, 4.12, 5.463], [4.545, 8.449, 3.451], [4.969, 0.527, 2.087], [0.11, 5.984, 7.706], [7.244, 7.482, 4.063], [5.775, 7.807, 6.742], [4.322, 5.799, 5.223], [3.819, 0.914, 7.812], [1.459, 9.164, 7.471], [2.744, 3.984, 8.2], [8.383, 0.228, 3.521], [4.223, 3.78, 3.327], [0.708, 1.708, 6.504], [5.101, 3.327, 6.213], [9.937, 8.909, 9.342], [1.927, 6.799, 9.724], [0.73, 8.889, 4.017], [6.103, 3.025, 8.79], [3.999, 9.159, 9.879], [5.004, 6.586, 1.314], [5.02, 5.931, 9.293], [2.386, 0.75, 1.736], [7.738, 4.849, 0.649], [3.243, 1.301, 4.532], [10.288, 10.406, 1.515]]}}, "structure_relaxed_by_dft": {"cubic_cell_side_angstrom": 10.606, "positions_angstrom": {"Hf": [[3.935, 3.233, 0.59], [7.591, 1.815, 0.852], [1.898, 5.765, 2.485], [6.833, 10.345, 8.629], [8.409, 2.385, 5.983], [7.251, 9.079, 0.986], [6.03, 0.135, 5.393], [9.761, 5.694, 4.507], [9.229, 9.817, 6.36], [9.733, 7.072, 1.56], [1.089, 1.124, 9.386]], "O": [[0.391, 7.079, 3.398], [3.721, 9.935, 1.099], [9.056, 9.051, 2.207], [10.472, 2.532, 10.029], [4.567, 10.303, 4.023], [7.994, 0.165, 10.281], [2.2, 2.11, 7.94], [6.988, 1.682, 4.489], [1.125, 7.164, 0.94], [5.5, 1.215, 8.753], [6.921, 3.492, 7.007], [5.991, 9.059, 9.97], [8.273, 6.587, 5.556], [4.57, 1.478, 6.048], [8.823, 3.834, 4.597], [4.444, 4.0, 9.386], [8.692, 7.928, 10.577], [7.651, 0.676, 6.931], [9.648, 5.349, 0.536], [6.515, 6.15, 0.02], [6.229, 6.417, 7.864], [3.356, 7.277, 2.517], [9.877, 2.872, 7.172], [8.92, 5.478, 8.307], [5.565, 4.314, 4.597], [1.715, 2.258, 4.998], [5.583, 9.63, 7.069], [2.227, 4.414, 1.042], [1.337, 10.017, 2.634], [4.786, 4.674, 1.699], [7.886, 3.487, 2.017], [8.453, 6.325, 2.904], [2.906, 5.07, 4.057], [0.072, 0.164, 7.701], [6.148, 8.008, 2.295], [0.67, 7.726, 8.503], [2.809, 10.028, 8.549], [1.372, 5.065, 8.979], [2.509, 1.773, 0.101], [0.334, 8.877, 5.814], [9.334, 1.365, 2.121], [0.485, 10.088, 10.428], [8.397, 8.959, 8.014], [0.288, 4.586, 3.059], [3.614, 4.563, 6.595], [3.633, 2.042, 2.684], [9.579, 0.846, 5.145], [0.528, 5.421, 5.926], [7.667, 3.177, 9.925], [6.898, 0.15, 2.084], [7.657, 9.426, 4.912], [3.769, 7.182, 10.111], [5.588, 2.06, 0.845], [5.317, 7.391, 4.947]], "Zn": [[7.576, 5.36, 6.854], [9.797, 3.106, 2.76], [7.785, 6.819, 9.196], [2.328, 8.633, 1.465], [7.028, 3.687, 3.655], [0.577, 4.256, 0.016], [9.263, 3.606, 8.856], [1.885, 4.12, 5.475], [4.545, 8.458, 3.453], [4.981, 0.526, 2.089], [0.103, 5.989, 7.713], [7.238, 7.478, 4.042], [5.83, 7.82, 6.738], [4.328, 5.811, 5.234], [3.817, 0.927, 7.82], [1.445, 9.175, 7.481], [2.737, 3.985, 8.217], [8.397, 0.228, 3.53], [4.218, 3.794, 3.331], [0.706, 1.693, 6.484], [5.097, 3.332, 6.231], [9.939, 8.911, 9.354], [1.917, 6.795, 9.73], [0.721, 8.902, 4.007], [6.116, 3.033, 8.806], [4.006, 9.165, 9.867], [5.009, 6.592, 1.321], [5.023, 5.932, 9.298], [2.388, 0.759, 1.724], [7.733, 4.858, 0.664], [3.264, 1.303, 4.53], [10.299, 10.421, 1.509]]}}, "run_times": ["melt and quench on the learned potential PET-MAD-S 1.6 (99 atoms): 2,314 s on 16 vCPUs (AMD EPYC).", "r²SCAN response to a field in our DFT code, 4 runs (97 to 102 atoms): 28 to 47 s each on one H100."]}